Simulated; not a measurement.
{"formula": "BaAgAuF6", "space_group": "C2", "property": "Pockels effect", "method": {"name": "r²SCAN perturbation theory for χ⁽²⁾, the Raman tensors, the Born charges and the vibrations at Γ, in a clamped cell at 0 K and at low optical frequency", "program": "The DFT code, with our own scripts for combining those by Veithen, Gonze and Ghosez's formula", "known_error": "The error of these figures isn't known, since our tests against measurement counted no such run."}, "notes": ["The values leave out spin–orbit coupling.", "The remaining notes are on the crystal's structure and ground state.", "r²SCAN puts Cu's and Ag's filled d levels too high, so such a compound's gap is typically 1 to 2 eV too narrow, and can close."], "caution": "Some of these results are doubtful; see the notes after them.", "values": {"largest_r_pm_per_V": null, "largest_n3r_pm_per_V": null, "largest_n3r_over_the_permittivity_along_the_field_pm_per_V": null}, "structure": {"cell": {"a": 8.049, "b": 5.783, "c": 7.74, "beta": 120.33}, "sites": [["Ag", "2a", 0, 0, 0], ["Ba", "2b", 0, 0.7014, 0.5], ["Au", "2a", 0, 0.5026, 0], ["F", "4c", 0.134, 0.9891, 0.3207], ["F", "4c", 0.1599, 0.5063, 0.8777], ["F", "4c", 0.2217, 0.5043, 0.2668]], "relaxed_in": "r²SCAN", "starting_structure": "a calculated one from the Alexandria database"}, "ground_state": {"method": "r²SCAN", "program": "dft", "energy_above_hull_meV_per_atom": 73, "magnetic_order": "none"}, "notes_on_the_results": {"notes": ["This run failed a check, so its figures are only in these notes, as calculated, and aren't given as values. The polar vibrations' springs are so weak, above all that of the one at 63 cm⁻¹, that an error of 0.06 eV/Å² in the force constants could change the result by more than a quarter. That vibration's kinetic energy is 64% F and 26% Ba.", "The electrons' response keeps r²SCAN's own gap, which is about 0.7 eV on its k-mesh, though a mesh can miss the band edges. The cell is clamped, as above its acoustic resonances, so the part that a piezoelectric strain adds is left out.", "r in pm/V, with its electrons' and its ions' parts in brackets, and x along a, y along b and z normal to both: r₁₂ = +9.33 (+0.78, +8.55), r₃₂ = +9.29 (−0.56, +9.86), r₆₁ = +1.98 (+1.68, +0.30), r₄₁ = +1.23 (+0.28, +0.95), r₂₂ = −1.20 (−2.23, +1.04), r₅₂ = +0.47 (+0.12, +0.36), and the other independent entries are smaller.", "The largest coefficient for any polarisation of the light and direction of the field is 9.79 pm/V, for light polarised at θ = 46° from z and φ = 0° from x, and a field along b. The clamped permittivity along that field is 6.21.", "Of that coefficient, taken as positive, the electrons give +0.25 pm/V and the ions +9.53. The ions' largest parts come from the vibrations at 63 cm⁻¹ (+11.9 pm/V, with its kinetic energy 64% on F and 26% on Ba), 76 cm⁻¹ (−6.02 pm/V, with 40% on F, 39% on Ba, 10% on Ag and 10% on Au) and 135 cm⁻¹ (+3.52 pm/V, with 85% on F). An assumed error of 0.06 eV/Å² in the force constants could change the largest r by about 2.41 pm/V.", "The electrons' refractive index n at low frequency is 1.689 for light polarised along b; 1.826 at θ = 3° from z and φ = 0° from x; 2.480 at θ = 87° from z and φ = 180° from x (x lies along a, and z is normal to a and b). A field E changes the refractive index n by −n³rE/2.", "The product n³r reaches 142 pm/V, for light polarised along a and a field along b. There n is 2.476 and r is 9.33 pm/V, of which the electrons give +0.78 pm/V and the ions +8.55. The ions' largest parts come from the vibrations at 63 cm⁻¹ (+14.7 pm/V, with its kinetic energy 64% on F and 26% on Ba) and 76 cm⁻¹ (−7.20 pm/V, with 40% on F, 39% on Ba, 10% on Ag and 10% on Au). An assumed error of 0.06 eV/Å² in the force constants could change the r in the largest n³r by about 2.95 pm/V.", "The ratio of n³r to the clamped permittivity along the field reaches 22.8 pm/V, for about the same light and field as n³r. That permittivity is 6.21.", "The remaining notes are on the crystal's structure and ground state.", "The crystal's relaxation began in space group P1 with 9 atoms in the primitive cell, and ended within 0.03 Å of the higher symmetry of space group C2."]}, "run_times": {"this_property": ["r²SCAN DFPT Raman tensors and χ⁽²⁾ with their ground state (9 atoms, 100 k-points, further k-points of its own for the field's response): 3.1 min on 16 vCPUs (AMD EPYC).", "r²SCAN DFPT Γ-point phonons, permittivity and Born charges with their ground state (9 atoms, 196 k-points, further k-points of its own for the field's response): 73 s on 16 vCPUs (AMD EPYC).", "Together these used 70 vCPU-minutes."]}}